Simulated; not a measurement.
{"formula": "GaAlSb2", "space_group": "R3m", "property": "point defect", "of": {"defect": "Mg on Al's site"}, "method": {"name": "r²SCAN+rVV10 supercell at one k-point, searched from several starting structures in PBEsol, corrected for its size, and set against HSE06's band edges", "program": "VASP 6.6.1, with our DFT code for the band edges and the permittivity, and pydefect 0.10.1 for the correction", "known_error": "Twenty-four acceptors' levels were 0.26 eV from measured ones on average, and mostly too deep; formation energies were 0.5 eV off for Schottky and Frenkel pairs, nearly all in halides, and a like calculation of neutral oxygen vacancies was 0.8 eV off."}, "notes": ["Charges from +1 to −1 were calculated, in a supercell of 48 atoms whose images lie 11.5 Å apart. There, at one mean-value k-point, away from Γ, VASP relaxed six defect structures with PBEsol, and then, with r²SCAN+rVV10, the best at each charge that the defect held. A relaxation stops, often at its first step in the second functional, once it is predicted to gain under 4 meV more in the first or 8 meV in the second, and that gain is counted. One that runs out of steps may have up to 50 meV left. The size correction (after Kumagai and Oba) uses a static permittivity of 13.6 to 13.8 by axis.", "Only the nearest neighbours are listed, so longer bonds may be left out.", "The remaining notes are on the crystal's structure and ground state.", "Without spin–orbit coupling, a narrow gap in r²SCAN+rVV10 of a compound of Sb, Te, Hg or Tl can be too wide as well as too narrow.", "With spin–orbit coupling a gap in r²SCAN+rVV10 is usually too narrow, so it needn't be nearer the real one than the gap without."], "values": {"host_band_gap_eV": 1.05, "stable_charges": [0, -1], "transition_levels": [{"charges": "0/-1", "above_valence_band_eV": 0.03, "below_conduction_band_eV": 1.02, "kind": "shallow acceptor"}], "formation_energy_with_fermi_level_at_valence_band_top_eV": {"0": 0.9, "-1": 0.93}, "formation_energy_with_fermi_level_in_mid_gap_eV": 0.4, "growth_for_these_energies": {"favours_the_defect": "most", "chemical_potentials_from_elements_at_0_K_eV": {"Mg": -0.82, "Al": -0.47}, "in_equilibrium_with": ["elemental Sb", "solid GaSb from the Materials Project", "solid Mg₃Sb₂ from the Materials Project"]}}, "structure": {"cell": {"a": 4.338, "c": 21.234}, "sites": [["Ga", "3a", 0, 0, 0], ["Al", "3a", 0, 0, 0.4997], ["Sb", "3a", 0, 0, 0.1246], ["Sb", "3a", 0, 0, 0.6253]], "relaxed_in": "r²SCAN+rVV10", "starting_structure": "a calculated one from the Materials Project"}, "ground_state": {"method": "r²SCAN+rVV10", "program": "our DFT code", "energy_above_hull_meV_per_atom": 3, "magnetic_order": "none"}, "notes_on_the_results": {"notes": ["Aligned by the mean electrostatic potential, HSE06's valence-band top lies 0.17 eV below r²SCAN+rVV10's, and its conduction-band bottom 0.19 eV above r²SCAN+rVV10's, whose gap is 0.68 eV with the supercell's settings. These values leave out spin–orbit coupling, which narrows the ground state's gap by 0.21 eV. Unless it is said below, a deep level stays put while those edges move, so its depth changes by that edge's shift.", "The level (0/−1) is shallow: no deeper state of its hole was found by a search that began in PBEsol, and a hydrogen-like model with a calculated band mass of 0.35 free-electron masses binds it by roughly 0.025 eV.", "At a charge of −1, it has 4 Sb at 2.73 Å, where Al had 4 Sb at 2.66 Å.", "These energies put the crystal 3 meV per atom above its competing phases of other formulas, which is within the functional's error, so it is taken as level with them, which narrows the chemical potentials' range or fixes them.", "With the Fermi level less than 0.12 eV below the conduction-band bottom its energy is below zero, so it would form until it had pushed the Fermi level back."]}, "run_times": {"this_property": ["Our DFT code, r²SCAN single point, 2 runs (4 atoms): 5 s (108 k-points) and 8 s (392 k-points) on 4 vCPUs (AMD EPYC).", "Our DFT code, r²SCAN single point with band energies, 4 runs (4 atoms, 196 k-points): from 6 s (bands at 4 k-points) to 12 s (bands at 98 k-points) on 4 vCPUs, summing to 32 s.", "Our DFT code, HSE06 single point with band energies (4 atoms, 108 k-points, bands at 1 k-point): 20 s on 16 vCPUs (AMD EPYC).", "Our DFT code, r²SCAN DFPT Γ-point phonons, permittivity and Born charges with their ground state (4 atoms, 392 k-points, further k-points of its own for the field's response): 2.6 min on 4 vCPUs (Intel Xeon 6975P-C).", "pydefect, finite-size charge corrections, 5 runs: 2 s each on 4 vCPUs (Intel Xeon), summing to 10 s.", "Its runs, timed or not, include those on the perfect crystal, and any on an element, but not those behind its hull of competing phases."]}}